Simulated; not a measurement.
{"formula": "CaRh2Ge2", "space_group": "I4/mmm", "property": "optical response and colour of a metal", "method": {"name": "r²SCAN", "program": "dft", "known_error": "In our tests on 21 metals, its reflectance near 633 nm missed the measured one by 4 percentage points in the median, but by 19 to 28 in copper, TiN and AuAl₂, and in an earlier test by 38 in VN."}, "notes": ["The spectrum is that of independent particles, without local fields or spin–orbit coupling. The free electrons' damping isn't calculated, but taken as 0.1 eV. The transitions between bands are smeared by 0.1 eV, and their lifetimes, which would smooth peaks and dips, are left out.", "A reflectance is a flat surface's at normal incidence, and the colour is that of its mirror reflection in daylight. They and ε are means over polarisations. The film is free-standing and has that mean ε, and the sunlight is AM1.5G. The sphere is far smaller than the wavelength, and a value for a range is a mean over photon energy. The dip is the lowest clear local minimum from 390 to 750 nm, and its place is only rough.", "The lowest plasmon is taken as the first energy at which ε₁ rises through zero with an ε₂ under 2, or under 5 if that zero is sharp. The strongest peak of energy loss can lie far higher. Over 8 eV ε₁ often grazes zero, so the plasmon can be many eV wide, and another zero could have counted. Its energy hasn't been tested against measurement."], "structure": {"cell": {"a": 4.141, "c": 10.425}, "sites": [["Ca", "2a", 0, 0, 0], ["Rh", "4d", 0, 0.5, 0.25], ["Ge", "4e", 0, 0, 0.3732]], "relaxed_in": "r²SCAN", "starting_structure": "a calculated one from the Materials Project"}, "values": {"unscreened_plasma_energy_of_free_electrons_eV": 4.36, "least_unscreened_plasma_energy_over_polarisations_eV": 3.83, "polarisation_of_plasmon_and_onset": "along c", "lowest_plasmon_eV": 14.58, "interband_onset_eV": null, "reflectance_percent": {"450 nm": 40, "550 nm": 45, "633 nm": 51, "650 nm": 51}, "permittivity_at_633_nm": {"ε1": 0.31, "ε2": 17}, "dip_in_reflectance": {"wavelength_nm": 440, "reflectance_percent": 40}, "interband_ε2": {"0.5 eV": 24, "0.75 eV": 29, "1 eV": 20, "1.25 eV": 18, "1.5 eV": 18, "2 eV": 17, "3 eV": 11, "5 eV": 5.9}, "colour_CIELAB": {"L*": 74, "a*": 3, "b*": 6, "C*": 7}, "sunlight_absorbed_by_an_opaque_piece_percent": 47, "daylight_through_a_10_nm_film_percent": 32, "width_of_hyperbolic_range_eV": 0.0, "absorption_of_a_small_sphere_in_water_um2_per_um3": {"400 to 700 nm": 18, "700 to 1350 nm": 6.5}, "mean_interband_ε2_from_800_to_2500_nm": 22}, "ground_state": {"method": "r²SCAN", "program": "dft", "energy_above_hull_meV_per_atom": 0, "magnetic_order": "none"}, "notes_on_the_results": {"notes": ["The free electrons' plasma energy is 4.36 eV (3.8 across c and 5.2 along c). The plasmon is given for light polarised along c, where the crystal conducts best. That polarisation's ε₁ first rises through zero at 2.24 eV, but with an ε₂ of 8.3 that is too damped to count as a plasmon. The lowest zero that is sharp, or has little loss, is the plasmon at 14.58 eV.", "Up to 8 eV, the mean ε₂ of the transitions between bands has a local peak of 31 at 0.7 eV. For light polarised along c, the ε₂ of the transitions between bands is already over 1 at 0.3 eV, the lowest energy that is looked at, so no onset is given. A clear window, in which it stays under 1 just above the plasmon, is looked for only where the plasmon lies under 5 eV.", "At 633 nm, by axis, ε is 1.2 + 22i across c and −1.4 + 8.4i along c. Depending on the polarisation, it reflects 54% across c and 43% along c, a contrast of 11 points.", "The absorption of a small sphere of it in water has no strong, clear peak between 0.5 and 5 eV, but rises to 61 μm² per μm³ by 5 eV. The sphere's plasmon needs ε₁ near −3.5 and a small ε₂.", "From 3.20 eV to 4.81 eV, ε₁ is negative for one polarisation and positive for another, and that is the widest of several such stretches. But to count as hyperbolic it has to be larger in size than ε₂ in both, and no such range is 0.05 eV wide. Within that stretch it comes nearest at 3.72 eV, where ε is −3.5 + 11i across c and 3.5 + 11i along c."]}, "run_times": {"this_property": ["r²SCAN single point with independent-particle optics (5 atoms, 864 k-points, 42 empty bands): 4.1 min on 4 vCPUs (AMD EPYC)."]}}